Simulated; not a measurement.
{"formula": "Ag3TaS4", "space_group": "P-43m", "property": "point defect", "of": {"defect": "N on S's site"}, "method": {"name": "r²SCAN+rVV10 supercell at one k-point, searched from several starting structures in PBEsol, corrected for its size, and set against HSE06's band edges", "program": "VASP 6.6.1, with our DFT code for the band edges and the permittivity, and pydefect 0.10.1 for the correction", "known_error": "Twenty-four acceptors' levels were 0.26 eV from measured ones on average, and mostly too deep; formation energies were 0.5 eV off for Schottky and Frenkel pairs, nearly all in halides, and a like calculation of neutral oxygen vacancies was 0.8 eV off."}, "notes": ["Charges from +1 to −1 were calculated, in a supercell of 48 atoms whose images lie 10.4 Å apart. There, at one mean-value k-point, away from Γ, VASP relaxed nine defect structures with PBEsol, and then, with r²SCAN+rVV10, the best at each charge that the defect held. A relaxation stops, often at its first step in the second functional, once it is predicted to gain under 4 meV more in the first or 8 meV in the second, and that gain is counted. One that runs out of steps may have up to 50 meV left. The size correction (after Kumagai and Oba) uses a static permittivity of 4.9.", "N₂ is taken as no richer than at 1000 K and 1 bar, and all else is at 0 K.", "The remaining notes are on the crystal's structure and ground state.", "r²SCAN+rVV10 puts Cu's and Ag's filled d levels too high, so such a compound's gap is typically 0.6 to 1.1 eV too narrow, and can close."], "caution": "Some of these results are doubtful; see the notes after them.", "values": {"host_band_gap_eV": 2.78, "stable_charges": [0, -1], "further_charges_may_be_stable": true, "transition_levels": [{"charges": "0/-1", "above_valence_band_eV": null, "below_conduction_band_eV": null}], "formation_energy_with_fermi_level_at_valence_band_top_eV": {"+1": 3.5, "0": null, "-1": 4.23}, "formation_energy_with_fermi_level_in_mid_gap_eV": 2.84, "growth_for_these_energies": {"favours_the_defect": "most", "chemical_potentials_from_elements_at_0_K_eV": {"N": -1.03, "S": -0.32}, "in_equilibrium_with": ["the phases into which the crystal would decompose, in its place", "elemental Ag", "N₂ gas at 1000 K and 1 bar", "solid Ag₂S from the Materials Project"]}, "unpaired_electrons": {"0": 1, "-1": 0}}, "structure": {"cell": {"a": 6.015}, "sites": [["Ag", "3c", 0, 0.5, 0.5], ["Ta", "1b", 0.5, 0.5, 0.5], ["S", "4e", 0.2762, 0.2762, 0.2762]], "relaxed_in": "r²SCAN+rVV10", "starting_structure": "a calculated one, made by putting other elements into a structure from the Materials Project or the Crystallography Open Database and relaxing it with the learned potential PET-OMat"}, "ground_state": {"method": "r²SCAN+rVV10", "program": "our DFT code", "energy_above_hull_meV_per_atom": 34, "magnetic_order": "none"}, "notes_on_the_results": {"notes": ["Aligned by the mean electrostatic potential, HSE06's valence-band top lies 0.41 eV below r²SCAN+rVV10's, and its conduction-band bottom 0.36 eV above r²SCAN+rVV10's, whose gap is 2.01 eV with the supercell's settings. These values leave out spin–orbit coupling, which narrows the ground state's gap by 0.05 eV. Unless it is said below, a deep level stays put while those edges move, so its depth changes by that edge's shift.", "No positive state was found to be stable in the gap (though the crossing (+1/0) lies only 0.18 eV inside the valence band). It isn't clear whether one of its orbitals shifts with a band edge from r²SCAN to HSE06, which leaves its acceptor level (between 0.50 and 0.91 eV above the valence-band top) unsettled.", "At a charge of −1, it has 1 Ta at 1.86 Å and 3 Ag at 2.25 Å, where S had 1 Ta at 2.33 Å and 3 Ag at 2.53 Å, and lies 0.5 Å off the site. At a charge of 0, with one unpaired electron and 52% of the atoms' spin on one N, two S and two Ag, it has 1 Ta at 1.88 Å and 3 Ag at 2.24 Å, where S had 1 Ta at 2.33 Å and 3 Ag at 2.53 Å, and lies 0.5 Å off the site.", "These energies put the crystal 34 meV per atom above its competing phases of other formulas, so it is taken as level with them, which narrows the chemical potentials' range or fixes them.", "At a charge of 0 the defect can capture an electron from the conduction-band bottom, which frees 1.87 eV. Its luminescence isn't settled, since its level (0/−1) turns on whether one of its orbitals moves with a band edge, which is in doubt, so these numbers are only for information. The atoms then move, by 2.0 amu^½ Å in mass-weighted distance, and give 0.08 eV to phonons, so the emission peaks at 1.79 eV. Of that relaxation, 0.03 eV is the correction for the cell's size, mostly for the ions' polarisation beyond it. The motion and its forces are only those within the cell. They relax too little within the cell for the phonons' energy to be told from noise, but by a classical estimate the band is 0.15 eV wide at half its height at 300 K. As it came, that energy is 44 meV, for a Huang–Rhys factor of 1.7, which is only for information. The two states' parabolas cross 10.7 eV up, which is the classical barrier to capture without light. Any error in HSE06's gap passes into these energies.", "These further numbers aren't settled. At a charge of 0 the search for a trapped hole found one that is bound by 0.93 eV, but only 17% of it lies on its leading atom. The distortion that traps the hole costs 0.10 eV, so that its light would peak at 1.75 eV.", "These numbers aren't settled, and are only for information. With the Fermi level at the valence-band top, the formation energy came out at 3.32 eV at a charge of 0. Counted from the valence-band top, the runs put the level (0/−1) at 0.91 eV.", "At a charge of +1, where it isn't stable, the last carriers may be the band's own, which only so small a cell holds near the defect. Only the nearest neighbours are listed, so longer bonds may be left out. HSE06 often makes so wide a gap too narrow, by a few tenths of an eV or, in the widest, by over 2 eV, so levels may lie further from one edge or both than is given, and one just inside the true gap may be missed. The edges' error also passes into the formation energies of charged states, and of those with a shallow or localised carrier."]}, "run_times": {"this_property": ["Our DFT code, r²SCAN single point, 2 runs (8 atoms): 7 s (54 k-points) and 8 s (256 k-points) on 4 vCPUs (AMD EPYC).", "Our DFT code, r²SCAN single point with band energies, 3 runs (8 atoms, 54 k-points): from 7 s (bands at 6 k-points) to 11 s (bands at 4 k-points) on 4 vCPUs, summing to 26 s.", "Our DFT code, HSE06 single point with band energies (8 atoms, 54 k-points, bands at 2 k-points): 42 s on 16 vCPUs (AMD EPYC).", "Our DFT code, r²SCAN single point with band energies (8 atoms, 5×5×5 k-mesh, bands at 4 k-points): 6 s on 4 vCPUs (AMD EPYC).", "Our DFT code, r²SCAN DFPT Γ-point phonons, permittivity and Born charges with their ground state (8 atoms, 5×5×5 k-mesh, further k-points of its own for the field's response): 24 s on 16 vCPUs (AMD EPYC).", "pydefect, finite-size charge corrections, 16 runs: 2 to 3 s each on 4 vCPUs, summing to 38 s.", "Its runs, timed or not, include those on the perfect crystal, and any on an element, but not those behind its hull of competing phases."]}}